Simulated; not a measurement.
{"formula": "K2PaF6", "space_group": "P-62m", "property": "refractive index and optical absorption", "method": {"name": "r²SCAN by independent particles, moved to HSE06's gap, without excitons, local fields, phonons or spin–orbit coupling", "program": "dft", "known_error": "We have no test on magnets, and in our tests on 54 other crystals with direct gaps over 1.2 eV, it missed the refractive index measured below the gap by 3% on average."}, "notes": ["Spin–orbit coupling, which is left out, splits a partly filled f shell, and may change the gap and this spectrum markedly.", "The onsets share the error of HSE06's gap. We have no test on such magnets, and in our tests on four magnetic dioxides of actinides HSE06 missed the measured gap by 0.3 eV on average.", "The remaining notes are on the crystal's structure and ground state.", "Few compounds of Pa have been made, so a missing competing phase is likelier than usual.", "A partly filled 5f shell has several states in r²SCAN, and a calculation can end in one that is up to 0.1 eV per atom above the lowest, with another gap and another ranking of the magnetic orders.", "r²SCAN puts the filled 5f levels of protactinium too high and the empty ones too low, so the real gap may be much wider than r²SCAN's, as it was by 1.5 to 2 eV in our tests of three dioxides.", "With spin–orbit coupling a gap in r²SCAN is usually too narrow, so it needn't be nearer the real one than the gap without.", "r²SCAN can choose the wrong magnetic order, or give one to a crystal that really has none."], "caution": "Some of these results are doubtful; see the notes after them.", "structure": {"cell": {"a": 6.565, "c": 3.741}, "sites": [["K", "2c", "1/3", "2/3", 0], ["Pa", "1b", 0, 0, 0.5], ["F", "3f", 0.23, 0, 0], ["F", "3g", 0.6537, 0, 0.5]], "relaxed_in": "r²SCAN", "starting_structure": "a calculated one from the Open Quantum Materials Database"}, "values": {"refractive_index_at_long_wavelengths": 1.51, "electronic_permittivity": 2.27, "refractive_index_at_589_nm": 1.52, "refractive_index_at_589_nm_by_polarisation": {"across c": 1.51, "along c": 1.55}, "birefringence_at_long_wavelengths": 0.028, "birefringence_at_589_nm": 0.04, "abbe_number": 46, "onset_of_direct_absorption_at_1_per_μm_eV": 3.15, "onset_above_band_gap_eV": 0.0, "onset_of_direct_absorption_at_10_per_μm_eV": 8.47, "direct_absorption_at_589_nm_per_μm": 0, "efficiency_of_an_ideal_solar_cell_0.5_μm_thick_by_direct_absorption_percent": 1.5}, "ground_state": {"method": "r²SCAN", "program": "dft", "energy_above_hull_meV_per_atom": 0, "magnetic_order": "antiferromagnetic"}, "notes_on_the_results": {"notes": ["Every transition is moved up by 2.30 eV, which makes the least direct gap 3.15 eV, as in HSE06. That is also its band gap, to within 0.02 eV.", "The transition across r²SCAN's least direct gap is forbidden or nearly so: its Kane energy 2|p|²/m is under 0.01 eV. No transition at that point up to 3.0 eV higher has a mean Kane energy of 1 eV.", "Some polarisation reaches 1 per μm at 3.15 eV, and each has done so by 6.96 eV. But they don't all reach it at once until 7.12 eV. By axis, it is first reached at 6.94 eV across c and 3.15 eV along c.", "Up to 10 eV, the mean ε₂, smoothed by 0.1 eV, has peaks of 0.24 at 3.5 eV, 0.25 at 7.7 eV, 0.97 at 8.8 eV and 1.3 at 9.3 eV.", "Sunlight (AM1.5G) offers 1.2 mA/cm² above the band gap of 3.14 eV, of which a film 500 nm thick on a mirror, with no reflection at its front, absorbs 0.6. With only the radiative loss of a perfect absorber with that gap, a film's efficiency would be 1.5%. That is as uncertain as the absorption near the edge.", "The shift exceeds the gap that it corrects, so the strength of the absorption near the edge is uncertain. Where that absorption is strong, the index is uncertain too, even at long wavelengths. In a magnet one shift for all transitions is crude, and those within an ion's own shell, which colour many such crystals, are missing. Its magnetic order, with its orbitals, has less symmetry than the given structure, and so adds to any difference between polarisations. Domains, or warmth, would average that part out. With Pa, spin–orbit coupling could lower the edge by anything from almost nothing to about 1.2 eV, and no value from this spectrum is corrected for that. If p, d or f levels of Pa form a band edge, spin–orbit coupling mixes them, which can brighten a weak or forbidden transition, though not one that parity forbids, and can shrink the spread between polarisations. r²SCAN misplaces the f levels of Pa, so the transitions from or to them are unreliable.", "The remaining notes are on the crystal's structure and ground state.", "The ground state's moments on protactinium are the spins alone, without the orbital moments that spin–orbit coupling brings. The real moments on protactinium, and their order, may be quite different, or they may vanish.", "The ground state's band edges weren't searched for again with spin–orbit coupling, so its gap with that may be too wide."]}, "run_times": {"this_property": ["HSE06 single point with band energies, 2 runs (36 atoms, 15 k-points, bands at 7 k-points, spin-polarised): 34 to 38 min each on 16 vCPUs (Intel Xeon).", "PBEsol+U single point, 2 runs (36 atoms, 9 k-points, spin-polarised): 60 s to 2.5 min each on 4 vCPUs (Intel Xeon).", "PBEsol+U single point (36 atoms, 9 k-points, spin-polarised): 2.4 min on 16 vCPUs (Intel Xeon).", "PBEsol+U search for the lowest filling of the orbitals (36 atoms, 9 k-points, spin-polarised, light settings): 21 min on 4 vCPUs (Intel Xeon).", "r²SCAN single point with independent-particle optics, 2 runs (36 atoms, 144 k-points, spin-polarised): 11 min (1 k-point for the optics, 95 empty bands) and 92 min (163 empty bands, k·p interpolation between the k-points) on 32 vCPUs (Intel Xeon).", "Together these used 77 vCPU-hours."]}}